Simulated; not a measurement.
{"formula": "YRh", "space_group": "Pm-3m", "property": "relaxed structure and ground state", "method": {"name": "rVV10", "program": "VASP 6.6.1", "in_general": "The crystal is relaxed with density functional theory in VASP, a plane-wave PAW code, using rVV10, a nonlocal van der Waals functional, with spin. DFT starts from a learned potential's guess (PET-MAD or PET-OMat) where that lies near the starting structure, and from the starting structure too where the guess goes far. A few collinear magnetic orders are tried wherever a moment survives, and the relaxation keeps the starting symmetry unless such an order lowers it. All this is at 0 K, for perfectly ordered crystals, without zero-point energy, spin–orbit coupling or a Hubbard U. VASP gives the energies, forces and stresses, and our own optimiser moves the atoms and the cell, with the stress corrected for the finite cutoff."}, "values": {"volume_Å3_per_atom": 20.61, "density_g_per_cm3": 7.73, "formation_energy_eV_per_atom": -0.861, "band_gap_eV": 0.0, "magnetic_order": "none"}, "structure": {"cell": {"a": 3.455}, "sites": [["Y", "1a", 0, 0, 0], ["Rh", "1b", 0.5, 0.5, 0.5]], "relaxed_in": "rVV10", "starting_structure": "a measured one from the Crystallography Open Database", "before_relaxation": {"space_group": "Pm-3m", "cell": {"a": 3.407}, "sites": [["Y", "1a", 0, 0, 0], ["Rh", "1b", 0.5, 0.5, 0.5]]}}, "measured": ["Measured at an unlisted temperature: a = 3.407 Å (Dwight et al., Acta Crystallographica 18, 835, 1965; COD 2310893). The relaxed volume is 4.3% larger."], "notes_on_the_results": {"notes": ["Relaxed YRh: space group Pm-3m, 2 atoms in the primitive cell, 20.61 Å³ per atom, 7.73 g/cm³", "Neighbours: Y has 8 Rh at 2.99 Å and 6 Y at 3.45 Å. Rh has 8 Y at 2.99 Å and 6 Rh at 3.45 Å.", "Formation energy: −0.861 eV per atom, from hcp Y (space group P6_3/mmc) and fcc Rh (space group Fm-3m).", "Magnetism: no moments. No lower state came from starting with parallel spins. The first, coarse run had moments, which died in the relaxation.", "Band gap (rVV10): none, so it is a metal. The density of states at the Fermi level, averaged over about 0.1 eV, is 0.50 per eV per atom."]}, "run_times": {"this_calculation": ["VASP, rVV10 single point, 3 runs (2 atoms, light settings): from 18 s (11×11×11 k-mesh) to 25 s (11×11×11 k-mesh, spin-polarised) on 16 vCPUs, summing to 68 s.", "The learned potential PET-OMat, finite-difference Hessian to precondition DFT's relaxation, 3 runs (2 atoms): 10 s each on 4 vCPUs (Intel Xeon), summing to 30 s.", "VASP, rVV10 relaxation, 3 runs (2 atoms, 3 steps): from 72 s to 2.7 min (both of those: 1,024 k-points, spin-polarised) on 16 vCPUs (AMD EPYC), summing to 5.3 min.", "VASP, rVV10 single point with band energies (2 atoms, 1,024 k-points, bands at 118 k-points): 32 s on 16 vCPUs (AMD EPYC).", "Together these used 1.9 vCPU-hours."]}}